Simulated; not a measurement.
{"formula": "CsIO3", "space_group": "R3m", "property": "relaxed structure and ground state", "method": {"name": "PBE", "program": "dft", "in_general": "The crystal is relaxed with density functional theory in a plane-wave PAW code, using PBE, a GGA functional, with spin. DFT starts from a learned potential's guess (PET-MAD or PET-OMat) where that lies near the starting structure, and from the starting structure too where the guess goes far. A few collinear magnetic orders are tried wherever a moment survives, and the relaxation keeps the starting symmetry unless such an order lowers it. All this is at 0 K, for perfectly ordered crystals, without zero-point energy, spin–orbit coupling, a Hubbard U or long-range dispersion forces."}, "structure": {"cell": {"a": 6.737, "c": 8.459}, "sites": [["Cs", "3a", 0, 0, 0], ["I", "3a", 0, 0, 0.483], ["O", "9b", 0.1403, 0.8597, 0.3851]], "relaxed_in": "PBE", "starting_structure": "a calculated one from the Open Quantum Materials Database", "before_relaxation": {"space_group": "R3m", "cell": {"a": 6.53, "c": 8.004}, "sites": [["Cs", "3a", 0, 0, 0], ["I", "3a", 0, 0, 0.4803], ["O", "9b", 0.1435, 0.8565, 0.373]]}}, "values": {"volume_Å3_per_atom": 22.17, "density_g_per_cm3": 4.61, "formation_energy_eV_per_atom": -0.931, "band_gap_eV": 3.18, "least_direct_gap_eV": 3.18, "magnetic_order": "none"}, "notes_on_the_results": {"notes": ["Relaxed CsIO₃: space group R3m, 5 atoms in the primitive cell, 22.17 Å³ per atom, 4.61 g/cm³", "Neighbours: Cs has 12 O (3 at 3.28, 6 at 3.41 and 3 at 3.65 Å) [CsO₁₂ cuboctahedron]. I has 3 O at 1.83 Å [IO₃ trigonal pyramid]. O has 1 I at 1.83 Å and 4 Cs (1 at 3.28, 2 at 3.41 and 1 at 3.65 Å).", "Formation energy: −0.931 eV per atom, from bcc Cs (space group Im-3m), solid I₂ (space group Cmce) and O₂ molecules.", "Magnetism: no moments survive from a start with parallel spins.", "Band gap (PBE): 3.18 eV, direct, at the zone-boundary point k = (0, 0, 1.5). Here k is in the reciprocal axes of the conventional cell."]}, "run_times": {"this_calculation": ["PBE single point, 2 runs (5 atoms): 4 s (108 k-points, spin-polarised) and 9 s (500 k-points) on 4 vCPUs.", "PBE relaxation (5 atoms, 108 k-points, 7 steps): 13 s on 4 vCPUs (Intel Xeon).", "PBE single point with band energies, 2 runs (5 atoms, 108 k-points): 7 s (bands at 17 k-points) and 9 s (bands at 69 k-points) on 4 vCPUs.", "Together these used 2.8 vCPU-minutes."]}}